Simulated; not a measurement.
{"formula": "Ti2Sn", "space_group": "P6_3/mmc", "property": "surface energy and work function", "of": {"face": "(1 1 -2 0)", "termination": "Ti2Sn, with Ti2Sn at 2.37 Å beneath it as cut"}, "method": {"name": "r²SCAN on a slab", "program": "dft", "known_error": "In our r²SCAN tests, work functions were 0.2 eV too low on average and up to 0.7 (37 faces of 16 crystals), and five elements' mean surface energies within 21% of measurement; compounds' are untested."}, "notes": ["The surface stress is rough: in our test on one face of a metal, it went from 0.8 to 1.9 N/m with the mesh and the thickness.", "The cut breaks 26.0 Ti–Sn (2.73 to 3.07 Å) and 17.3 Ti–Ti (3.07 Å) bonds per nm², for the two new faces together.", "The slab is bare and stoichiometric. A learned potential (PET-OMat) chose its cut and starting positions, from which r²SCAN relaxed it. A reconstruction may have been missed, and no other thickness was tried.", "The values leave out spin–orbit coupling.", "The remaining notes are on the crystal's structure and ground state.", "A real form can lie above another if it is made at high pressure or temperature. DFT can also misrank two forms, as r²SCAN puts rutile above anatase, and hcp Co above bcc."], "caution": "The crystal's structure or ground state is in some doubt; see the notes after the results.", "structure": {"cell": {"a": 4.734, "c": 5.626}, "sites": [["Ti", "2a", 0, 0, 0], ["Ti", "2c", "1/3", "2/3", 0.25], ["Sn", "2d", "1/3", "2/3", 0.75]], "relaxed_in": "r²SCAN", "starting_structure": "a measured one from the Crystallography Open Database", "slab": {"atoms": 30, "thickness_A": 11.8, "surface_cell": {"a": 5.63, "b": 8.2, "gamma": 90.0}}}, "values": {"surface_energy_J_per_m2": 1.46, "work_function_eV": 4.29, "tensile_surface_stress_averaged_over_directions_N_per_m": 2.2, "outer_atoms_move_out_from_slab_middle_A": {"Ti": {"least": -0.23, "greatest": -0.06}, "Sn": 0.31}}, "ground_state": {"method": "r²SCAN", "program": "dft", "energy_above_hull_meV_per_atom": 14, "magnetic_order": "none"}, "notes_on_the_results": {"notes": ["The remaining notes are on the crystal's structure and ground state.", "The crystal lies 14 meV per atom above another structure of this formula, one from Alexandria in space group Pnma."]}, "run_times": {"this_property": ["The learned potential PET-OMat, screening and relaxations of candidate slabs, 3 runs (at most 112 atoms): from 24 s (1 face) to 2.4 min (13 faces) on 16 vCPUs, summing to 3.3 min.", "r²SCAN relaxation in a fixed cell, 5 runs (cell with vacuum): from 45 s (18 atoms, 64 k-points, 3 steps) to 8.2 min (48 atoms, 28 k-points, 5 steps) on 16 vCPUs, summing to 18 min.", "r²SCAN single point, 7 runs: from 12 s (18 atoms, 144 k-points, cell with vacuum) to 85 s (48 atoms, 60 k-points, cell with vacuum) on 16 vCPUs, summing to 5.3 min.", "r²SCAN single point, 3 runs (6 atoms): from 7 s (12×12×12 k-mesh) to 29 s (1,920 k-points) on 4 vCPUs (AMD EPYC), summing to 54 s.", "Together these used 7.3 vCPU-hours.", "These runs were for 5 cuts of its faces together."]}}